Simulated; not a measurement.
{"formula": "LuAg(CO3)2", "space_group": "C2/c", "property": "electric field gradients and quadrupole couplings", "method": {"name": "r²SCAN", "program": "dft", "known_error": "In our tests on 74 crystals, 83 quadrupole couplings of various elements lay typically 10% from the measured ones, and within 25% four times in five, though small ones can be far off."}, "notes": ["The gradients are for atoms at rest. Vzz is the tensor's principal value of largest size. A coupling is the size of eQVzz/h, for the isotope's tabulated quadrupole moment Q (Stone, IAEA, INDC(NDS)-0833, 2021). A site's number counts its element's sites in the structure's order.", "Spin–orbit coupling is left out, which can move the gradients at and beside Lu. In our tests it moved some heavy elements' by next to nothing, and Bi's in Bi₂Se₃ by over half.", "The remaining notes are on the crystal's structure and ground state.", "r²SCAN puts Cu's and Ag's filled d levels too high, so such a compound's gap is typically 0.8 to 1.5 eV too narrow, and can close."], "caution": "Some of these results are doubtful; see the notes after them.", "structure": {"cell": {"a": 9.411, "b": 8.167, "c": 7.068, "beta": 119.06}, "sites": [["Ag", "4e", 0, 0.0703, 0.25], ["Lu", "4e", 0, 0.5841, 0.25], ["C", "8f", 0.2374, 0.3615, 0.2746], ["O", "8f", 0.0904, 0.3742, 0.1126], ["O", "8f", 0.1551, 0.2204, 0.7391], ["O", "8f", 0.2378, 0.0572, 0.5558]], "relaxed_in": "r²SCAN", "starting_structure": "a guess, made by putting other elements into another crystal's structure, and relaxing or resizing it with learned potentials"}, "values": {"sites": {"Ag": {"Vzz_1e21_V_per_m2": -14.6, "asymmetry": 0.5}, "Lu": {"Vzz_1e21_V_per_m2": 8.43, "asymmetry": 0.1, "isotope": "175Lu", "quadrupole_coupling_size_MHz": 712, "highest_NQR_line_MHz": 152}, "C": {"Vzz_1e21_V_per_m2": 2.84, "asymmetry": 0.17}, "O1": {"Vzz_1e21_V_per_m2": 11.9, "asymmetry": 0.61, "Vzz_axis": "towards a neighbouring C", "isotope": "17O", "quadrupole_coupling_size_MHz": 7.39, "highest_NQR_line_MHz": 2.09}, "O2": {"Vzz_1e21_V_per_m2": -13.1, "asymmetry": 0.88, "Vzz_axis": "at 89° to its shortest bond (to C)", "isotope": "17O", "quadrupole_coupling_size_MHz": 8.13, "highest_NQR_line_MHz": 2.19}, "O3": {"Vzz_1e21_V_per_m2": 11.1, "asymmetry": 0.44, "Vzz_axis": "towards a neighbouring C", "isotope": "17O", "quadrupole_coupling_size_MHz": 6.86, "highest_NQR_line_MHz": 1.99}}}, "ground_state": {"method": "r²SCAN", "program": "dft", "energy_above_hull_meV_per_atom": 0, "magnetic_order": "none"}, "notes_on_the_results": {"notes": ["By Löwdin's projections, O1's p orbital along the axis of Vzz holds 1.42 electrons, and the two across it 1.73 each on average; O2's p orbital along the axis of Vzz holds 1.82 electrons, and the two across it 1.53 each on average; O3's p orbital along the axis of Vzz holds 1.44 electrons, and the two across it 1.72 each on average. These counts move charge from anions to cations, so they compare only between sites with like neighbours, and to about 0.03 electron. In our tests such counts followed large changes of a gradient, but not always those of about 10%.", "Where the asymmetry is near 1, Vzz's sign and axis say little.", "The remaining notes are on the crystal's structure and ground state.", "The crystal's relaxation moved far from the starting structure."]}, "run_times": {"this_property": ["r²SCAN single point with electric field gradients (20 atoms, 175 k-points): 19 s on 16 vCPUs (Intel Xeon).", "r²SCAN single point (20 atoms, 175 k-points): 10 s on 16 vCPUs (AMD EPYC).", "Together these used 7.7 vCPU-minutes."]}}